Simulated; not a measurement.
{"formula": "Hf2ZrNiPd3As4", "space_group": "Pm", "property": "orbital make-up of the electronic states", "method": {"name": "r²SCAN, with Löwdin's projections of the states", "program": "our DFT code", "known_error": "In our tests on 61 crystals, our DFT code and VASP agreed within 0.05 eV on a centre and 1 point on a share nine times in ten, but another choice of orbitals often changes a share by 10 to 60% of itself, and typically moves a centre by 0.1 eV, or by 0.3 for an early metal's d and 0.7 for a metal's p."}, "notes": ["Our DFT code projects the states on free atoms' orbitals, made orthogonal by Löwdin's method, and our own script averages over energy, so counts and shares are approximate.", "A shell's centre is the mean energy of the middle 80% of its filled states, over all its element's atoms, and its marks are the means around their 10% and 90% points. Its count includes its share of the bonds, so a formally empty shell has one too.", "Energies are from the Fermi level, and states are counted down to −12 eV, or −17 for Hf 5d, Zr 4d, As 4s and As 4p. A shell may have gaps between its marks, so its centre is a mean and needn't be a level. Weight in a distant band can pull a mark far out, and the centre too.", "Densities of states are of both spins, and are converged to about 5%, except beside narrow peaks and in dips. Those at the Fermi level are averaged over about 0.1 eV, so beside a steep edge they take in its tail.", "The rest of the states lies in shells that aren't named, such as most elements' outer s, or in no orbital, as between the atoms. Most metals' empty p shells aren't projected on, so their neighbours' counts and shares take in part of that weight.", "These states are calculated without spin–orbit coupling, which would split Hf 5d."], "values": {"filled_shells": {"Hf 5d": {"electrons_per_atom": 3.0, "centre_eV": -3.32, "lower_mark_eV": null, "upper_mark_eV": -0.9}, "Zr 4d": {"electrons_per_atom": 3.1, "centre_eV": -3.03, "lower_mark_eV": -7.8, "upper_mark_eV": -0.8}, "Ni 3d": {"electrons_per_atom": 8.9, "centre_eV": -2.18, "lower_mark_eV": -4.0, "upper_mark_eV": -1.0}, "Pd 4d": {"electrons_per_atom": 9.2, "centre_eV": -3.93, "lower_mark_eV": -5.8, "upper_mark_eV": -1.9}, "As 4s": {"electrons_per_atom": 1.5, "centre_eV": -12.16, "lower_mark_eV": -13.1, "upper_mark_eV": -7.4}, "As 4p": {"electrons_per_atom": 3.7, "centre_eV": -4.29, "lower_mark_eV": -6.6, "upper_mark_eV": -1.3}}, "states_at_the_fermi_level_per_eV_per_atom": 0.12, "mean_states_per_eV_per_atom_in_ranges_from_the_fermi_level": {"−1.5 to 0 eV": 0.48, "−0.3 to 0 eV": 0.12, "0 to 0.3 eV": 0.21, "0 to 1.5 eV": 0.49}, "shares_at_the_fermi_level_percent": {"Hf 5d": 27, "Zr 4d": 21, "As 4p": 19, "Pd 4d": 14, "Ni 3d": 13, "As 4s": 1, "the rest": 5}, "states_at_the_fermi_level_per_eV_per_atom_of_its_element": {"Hf 5d": 0.18, "Zr 4d": 0.28, "Ni 3d": 0.17, "Pd 4d": 0.061, "As 4s": 0.004, "As 4p": 0.062}}, "structure": {"cell": {"a": 6.611, "b": 3.879, "c": 7.513, "beta": 90.32}, "sites": [["Hf", "1a", 0, 0, 0], ["Hf", "1b", 0.0744, 0.5, 0.6192], ["Zr", "1a", 0.5112, 0, 0.138], ["Ni", "1a", 0.9177, 0, 0.369], ["Pd", "1a", 0.4053, 0, 0.7518], ["Pd", "1b", 0.1679, 0.5, 0.2511], ["Pd", "1b", 0.7038, 0.5, 0.8794], ["As", "1a", 0.3053, 0, 0.4374], ["As", "1a", 0.7961, 0, 0.6702], ["As", "1b", 0.2896, 0.5, 0.9374], ["As", "1b", 0.7816, 0.5, 0.2222]], "relaxed_in": "r²SCAN", "starting_structure": "a calculated one from the Open Quantum Materials Database"}, "ground_state": {"method": "r²SCAN", "program": "our DFT code", "energy_above_hull_meV_per_atom": 15, "magnetic_order": "none"}, "notes_on_the_results": {"notes": ["Part of Hf 5d lies far down, among the s bands, which pull its lower mark down to −8.5 eV, so that isn't given as a value.", "Within 1.5 eV of the Fermi level the density of states, per eV and atom and averaged over about 0.1 eV, is highest (0.99) at −0.90 eV. It stays above half of that from −1.23 to −0.68 eV. Within 1.5 eV of the Fermi level it is lowest (0.11) at −0.05 eV."]}, "run_times": {"this_property": ["Our DFT code, r²SCAN single point with density of states (11 atoms, 270 k-points, 1,530-point k-mesh for the density of states): 2.0 min on 16 vCPUs (AMD EPYC)."]}}